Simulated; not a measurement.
{"molecule": "CHCl", "what": "The cross section and rate for the ionisation of chloromethylene by electrons, with its polarisability, in the gas", "formula": "CHCl", "about": "Each species is calculated as one molecule in vacuum, in its lowest form found. Molecules are chosen to fill series, and some have never been made.", "series": ["The ions of MHCl, in the gas", "The ions of CClX, in the gas", "The ions of CHX, in the gas", "The ions of CHₙCl, in the gas", "The ions of CH₂₋ₙClₙ, in the gas", "The ions of CHFₙCl, in the gas", "The ions of CHClₙ, in the gas", "The ions of CHClBrₙ, in the gas", "The ions of CHClIₙ, in the gas"], "method": {"structure": "The lowest form found of the neutral, a singlet, from starts that the learned potential OrbMol-v2 proposed. It was relaxed in ωB97X-D3(BJ), in PySCF.", "cross_section": "The binary-encounter-Bethe (BEB) model of Kim and Rudd (Phys. Rev. A 50, 3954), a formula with no fitted constant, on the binding and kinetic energies of Hartree–Fock orbitals from PySCF 2.15.1. Those are in def2-TZVP. The level with the largest share (97%) of the orbital that ωB97X-D3(BJ)'s ion lacks is moved to ωB97M-V's vertical ionisation energy, as is any that lies above that, and the others keep Hartree–Fock's energies, which are often too deep. The rates depend strongly on those levels, so they're rougher than the peak. It's the total over all the ions that a collision gives, but leaves out excitation followed by autoionisation. Orbitals of like energies are listed together. Atoms beyond Ne have that basis uncontracted, and SBKJC core potentials, after Huo and Kim (Chem. Phys. Lett. 319, 576). Ionisation from those cores is left out.", "on_G₀W₀'s_levels": "The same sum, on ωB97X-D3(BJ)'s orbitals in that basis, with their binding energies from PySCF's G₀W₀ (density-fitted, by analytic continuation), and with no level moved. Each estimates a band of the photoelectron spectrum, without spin–orbit coupling, though beyond about 20 eV a real band often breaks up into satellites. Levels that DFT puts deeper than 40 eV only keep DFT's energies, and are marked so. A level's make-up is Löwdin's, in the free atoms' orbitals.", "dipole_and_polarisability": "ωB97M-V without its VV10 term, in PySCF, with all electrons in x2c-TZVPPall and diffuse functions. The polarisability is the electronic part alone, from the dipole in small static fields."}, "checks_against_measurements": ["On 13 measured peak cross sections of main-group molecules (etchants, CO2 and halides of Si, Ga, Ge and Sn), BEB on Hartree–Fock's levels is off by a mean of 1.54 Å² (20.6%), and it misses the limits that were set beforehand (20% in values, 50% in their differences, and 85% of those with the right sign). Its mean signed error is -9.8%, and its largest is 3.71 Å². Its differences between related molecules are 38% off, and 10 of the 11 that are clearly not zero have the right sign. On those 13, BEB on G₀W₀'s levels is off by 22.7%, and misses the limits too. On 7 more (alcohols, oxides of nitrogen and C2H2), which are too few to judge, the two are off by 12.5% and 20.6%, or 16.1% and 19.5% with a rough value for SiMe4.", "The rates, and the cross sections away from the peak, aren't checked.", "On 240 measured photoelectron bands up to 20 eV, of 50 small closed-shell molecules with no metal (matched in order), G₀W₀ is off by a mean of 0.24 eV (1.6%) and at most 1.0 eV, which passes the limit of 3% that was set beforehand. On 58 measured first bands of closed shells, many with heavy atoms, G₀W₀ is off by a mean of 0.15 eV (1.3%) and at most 0.5 eV, which passes the limit of 3% that was set beforehand. Radicals' aren't checked.", "On 16 measured polarisabilities (of hydrides, halides, three metallocenes and OsO4), ωB97M-V is off by a mean of 0.31 Å³ (3.6%), which passes the limit of 6% that was set beforehand, as do its trends. Its mean signed error is -2.2%, and its largest is 0.93 Å³. Its differences between related molecules are 11% off, and 23 of the 23 that are clearly not zero have the right sign."], "doubts": ["Some of these results are doubtful; see the notes after them."], "vertical_ionisation_energy_eV": {"ωB97M-V": 9.78, "PBE0-D3(BJ)": 9.62, "r²SCAN-D4": 9.68, "B2GP-PLYP-D3(BJ)": 9.63, "CCSD(T)": 9.69}, "Hartree–Fock_orbitals_[binding_eV,kinetic_eV,electrons]": [[10.4, 32.8, 2, "moved to the ionisation energy"], [14.0, 22.7, 2], [14.2, 26.8, 2], [16.7, 26.8, 2], [23.0, 32.3, 2], [32.2, 19.0, 2], [308.6, 436.5, 2]], "BEB_cross_section_Å²": {"10 eV": 0.0293, "12 eV": 0.311, "15 eV": 0.815, "20 eV": 2.05, "30 eV": 3.8, "50 eV": 5.21, "70 eV": 5.48, "100 eV": 5.29, "200 eV": 4.13, "500 eV": 2.38, "1000 eV": 1.43}, "its_peak": {"eV": 72, "Å²": 5.49}, "BEB_rate_coefficient_for_Maxwellian_electrons_m³_per_s": {"kT = 2 eV": {"value": 1.5e-16, "with_the_methods'_highest_and_lowest_ionisation_energies": [1.5e-16, 1.7e-16]}, "kT = 3 eV": {"value": 1.2e-15, "with_the_methods'_highest_and_lowest_ionisation_energies": [1.2e-15, 1.3e-15]}, "kT = 5 eV": {"value": 7.5e-15, "with_the_methods'_highest_and_lowest_ionisation_energies": [7.5e-15, 7.8e-15]}, "kT = 10 eV": {"value": 3.8e-14, "with_the_methods'_highest_and_lowest_ionisation_energies": [3.8e-14, 3.9e-14]}}, "on_G₀W₀'s_levels": {"G₀W₀_levels_[binding_eV,kinetic_eV,electrons,make-up]": [[9.8, 33.8, 2, "49% C 2p, 28% Cl 3p"], [13.6, 26.8, 2, "71% Cl 3p"], [13.9, 23.3, 2, "84% Cl 3p"], [15.9, 27.2, 2, "45% Cl 3p, 34% C 2p"], [21.0, 33.0, 2, "35% C 2s, 20% Cl 3p"], [27.8, 19.3, 2, "66% Cl 3s"], [282.4, 435.8, 2, "100% C 1s", "DFT's"]], "BEB_cross_section_Å²": {"10 eV": 0.0201, "12 eV": 0.293, "15 eV": 0.847, "20 eV": 2.16, "30 eV": 4.02, "50 eV": 5.52, "70 eV": 5.79, "100 eV": 5.57, "200 eV": 4.33, "500 eV": 2.49, "1000 eV": 1.5}, "its_peak": {"eV": 70, "Å²": 5.79}, "BEB_rate_coefficient_for_Maxwellian_electrons_m³_per_s": {"kT = 2 eV": 1.5e-16, "kT = 3 eV": 1.2e-15, "kT = 5 eV": 7.8e-15, "kT = 10 eV": 4.1e-14}, "agreement": "Its first level, at 9.84 eV, is 1% above ωB97M-V's vertical ionisation energy. Its peak is 6% above that on Hartree–Fock's levels, and its rate at kT = 3 eV is 2% above theirs."}, "in_ωB97M-V": {"dipole_moment_D": 1.58, "mean_polarisability_Å³": 4.34}, "atoms_in_ωB97X-D3(BJ)_Å": "C 0.000 0.000 0.000; H 0.068 -1.084 0.214; Cl 1.399 0.655 0.662", "notes_on_the_results": {"doubts": ["The methods disagree on the spin of CHCl: the triplet is lower in PBE0-D3(BJ), by up to 0.04 eV. The relaxed CHCl is taken as the singlet in every method.", "In the reference determinant of CCSD(T), CHCl is a mixture of spins (⟨S²⟩ is 0.42, against 0.00 for a pure singlet), which makes CCSD(T) less sure."]}, "run_times": ["ωB97X-D3(BJ) relaxations of a neutral species, with its vibrations, and its single points in four functionals and with spin–orbit coupling, and its ions at that structure, its Hartree–Fock orbitals and its dipole in small fields, in PySCF (3 atoms): 69 s on 4 vCPUs (AMD EPYC).", "a repeat of a neutral's Hartree–Fock orbitals, in PySCF (3 atoms): 9 s on 16 vCPUs (AMD EPYC).", "ωB97X-D3(BJ) single points of a neutral and its cation, with the neutral's Hartree–Fock orbitals and G0W0 levels, in PySCF (3 atoms): 27 s on 4 vCPUs (AMD EPYC)."]}